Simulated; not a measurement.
{"formula": "TiCu4Al", "space_group": "Cmmm", "property": "plasma frequency and Fermi velocity", "method": {"name": "r²SCAN", "program": "The DFT code and BoltzTraP2 26.3.1", "known_error": "In our tests on 28 metals, its plasma frequencies missed the measured ones by 13% in the median and were mostly too high, most of all in the magnets Fe and FeSn, at 1.7 and 2.6 times the measured."}, "notes": ["BoltzTraP2 interpolated the bands from 414 irreducible k-points. The sums over the Fermi surface are at 300 K, without spin–orbit coupling. The plasma frequency is Drude's, unscreened. All electrons are taken to have one mean free path λ, which isn't calculated. Correlations that make electrons heavier are left out."], "structure": {"cell": {"a": 4.314, "b": 8.172, "c": 4.307}, "sites": [["Ti", "2a", 0, 0, 0], ["Cu", "4i", 0, 0.3311, 0], ["Cu", "4j", 0, 0.1742, 0.5], ["Al", "2c", 0.5, 0, 0.5]], "relaxed_in": "r²SCAN", "starting_structure": "a calculated one from the Alexandria database"}, "values": {"plasma_frequency_eV": 3.66, "rms_fermi_velocity_1e5_m_per_s": 4.58, "resistivity_times_mean_free_path_1e-16_ohm_m2": 18.3, "lowest_plasma_frequency_eV": 2.99, "highest_plasma_frequency_eV": 3.99, "resistivity_times_mean_free_path_along_best_axis_1e-16_ohm_m2": 15.6, "resistivity_times_mean_free_path_along_worst_axis_1e-16_ohm_m2": 24.5}, "ground_state": {"method": "r²SCAN", "program": "dft", "energy_above_hull_meV_per_atom": 4, "magnetic_order": "none"}, "notes_on_the_results": {"notes": ["The plasma frequency is 3.99 eV along a, 3.91 along c and 2.99 along b, with a root mean square of 3.66. On their own k-mesh, these sums have 0.31 states per eV and atom at the Fermi level.", "The resistivity times λ is 15.6 × 10⁻¹⁶ Ω m² along a, 16.8 along c and 24.5 along b, with a harmonic mean of 18.3."]}, "run_times": {"this_property": ["r²SCAN single point with band energies, 2 runs (6 atoms, 640 k-points): 12 s (bands at 170 k-points) and 18 s (bands at 320 k-points) on 4 vCPUs (AMD EPYC).", "r²SCAN single point with band energies (6 atoms, 640 k-points, bands at 414 k-points): 8 s on 16 vCPUs (AMD EPYC).", "BoltzTraP2, band interpolation and Boltzmann transport, 2 runs (6 atoms, 4 bands): 5 s (170 irreducible k-points) and 6 s (414 irreducible k-points) on 4 vCPUs (Intel Xeon).", "Together these used 4.9 vCPU-minutes."]}}